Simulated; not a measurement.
{"formula": "CsVO2(SeO3)", "space_group": "P2_1", "property": "a calculation that gave no result", "of": {"calculation": "a switching path"}, "method": {"name": "a switching path, for the crystal as relaxed in r²SCAN", "program": "The DFT code for the ground state"}, "notes": ["The remaining notes are on the crystal's structure and ground state.", "In a chromate or an alkali metal's vanadate, the gap in r²SCAN can be too wide, as four were by 15 to 23% in our tests."], "structure": {"cell": {"a": 7.916, "b": 7.909, "c": 9.495, "beta": 92.67}, "sites": [["Cs", "2a", 0.0924, 0, 0.1338], ["Cs", "2a", 0.3779, 0.2345, 0.6089], ["V", "2a", 0.0802, 0.5425, 0.2691], ["V", "2a", 0.4291, 0.6758, 0.7643], ["Se", "2a", 0.1191, 0.7435, 0.5533], ["Se", "2a", 0.3823, 0.4643, 0.0715], ["O", "2a", 0.0043, 0.1035, 0.5428], ["O", "2a", 0.0282, 0.3092, 0.334], ["O", "2a", 0.0668, 0.1341, 0.8275], ["O", "2a", 0.1872, 0.4048, 0.1267], ["O", "2a", 0.2233, 0.5982, 0.6616], ["O", "2a", 0.2422, 0.6715, 0.2896], ["O", "2a", 0.3301, 0.5034, 0.9002], ["O", "2a", 0.4189, 0.8626, 0.6876], ["O", "2a", 0.4224, 0.0715, 0.3083], ["O", "2a", 0.4727, 0.2658, 0.0587]], "relaxed_in": "r²SCAN", "starting_structure": "a calculated one from the Materials Project"}, "ground_state": {"method": "r²SCAN", "program": "dft", "energy_above_hull_meV_per_atom": 0, "magnetic_order": "none"}, "notes_on_the_results": {"notes": ["The polarisation would be the change from a reference, a non-polar structure halfway to the reversed crystal, and each near one that DFT was given couldn't be relaxed, or changed too far as it relaxed. The search went on to far references, which take a large shear, or a shift of over 1.2 Å for some atom or 0.56 Å as a root mean square, but any that DFT was given couldn't be relaxed, or changed too far as it relaxed. Of six far references that were found, DFT was given only the two that a learned potential, PET-OMat, chose after relaxing each itself. No value here is the potential's."]}, "run_times": {"this_calculation": ["r²SCAN relaxation, 6 runs (32 atoms): from 13 s (3×3×3 k-mesh, 2 steps) to 79 s (3×3×3 k-mesh, 21 steps) on 16 vCPUs (AMD EPYC), summing to 3.6 min.", "r²SCAN single point, 2 runs (32 atoms, 72 k-points): 18 to 28 s each on 16 vCPUs (AMD EPYC).", "The learned potential PET-OMat, screening of polarisation-switching paths (32 atoms, 6 paths): 58 s on 4 vCPUs (Intel Xeon).", "r²SCAN relaxation, unconverged (32 atoms, 3×3×3 k-mesh, 30 steps): 3.0 min on 16 vCPUs (AMD EPYC).", "Together these used 2.1 vCPU-hours."]}}